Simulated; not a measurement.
{"formula": "K4P2O7", "space_group": "P6_3/mmc", "property": "electric field gradients and quadrupole couplings", "method": {"name": "r²SCAN", "program": "dft", "known_error": "In our tests on 74 crystals, 83 quadrupole couplings of various elements lay typically 10% from the measured ones, and within 25% four times in five, though small ones can be far off."}, "notes": ["The gradients are for atoms at rest. Vzz is the tensor's principal value of largest size. A coupling is the size of eQVzz/h, for the isotope's tabulated quadrupole moment Q (Stone, IAEA, INDC(NDS)-0833, 2021). A site's number counts its element's sites in the structure's order.", "The remaining notes are on the crystal's structure and ground state.", "A real form can lie above another if it is made at high pressure or temperature. DFT can also misrank two forms, as r²SCAN puts rutile above anatase, and hcp Co above bcc.", "The gap in r²SCAN is typically 20 to 30% too narrow, by our tests."], "caution": "The crystal's structure or ground state is in some doubt; see the notes after the results.", "structure": {"cell": {"a": 5.917, "c": 14.883}, "sites": [["K", "2a", 0, 0, 0], ["K", "2b", 0, 0, 0.25], ["K", "4f", "1/3", "2/3", 0.5794], ["P", "4f", "1/3", "2/3", 0.1421], ["O", "2c", "1/3", "2/3", 0.25], ["O", "12k", 0.1909, 0.3818, 0.1136]], "relaxed_in": "r²SCAN", "starting_structure": "a calculated one from the Materials Project"}, "values": {"sites": {"K1": {"Vzz_1e21_V_per_m2": -2.35, "asymmetry": 0.0, "Vzz_axis": "along c", "isotope": "39K", "quadrupole_coupling_size_MHz": 3.43, "highest_NQR_line_MHz": 1.71}, "K2": {"Vzz_1e21_V_per_m2": -2.99, "asymmetry": 0.0, "Vzz_axis": "along c", "isotope": "39K", "quadrupole_coupling_size_MHz": 4.35, "highest_NQR_line_MHz": 2.18}, "K3": {"Vzz_1e21_V_per_m2": 2.45, "asymmetry": 0.0, "Vzz_axis": "along c (towards a neighbouring P)", "isotope": "39K", "quadrupole_coupling_size_MHz": 3.57, "highest_NQR_line_MHz": 1.78}, "P": {"Vzz_1e21_V_per_m2": 7.46, "asymmetry": 0.0}, "O1": {"Vzz_1e21_V_per_m2": 15.1, "asymmetry": 0.0, "isotope": "17O", "quadrupole_coupling_size_MHz": 9.36, "highest_NQR_line_MHz": 2.81}, "O2": {"Vzz_1e21_V_per_m2": 7.32, "asymmetry": 0.12, "isotope": "17O", "quadrupole_coupling_size_MHz": 4.53, "highest_NQR_line_MHz": 1.36}}}, "ground_state": {"method": "r²SCAN", "program": "dft", "energy_above_hull_meV_per_atom": 23, "magnetic_order": "none"}, "notes_on_the_results": {"notes": ["The remaining notes are on the crystal's structure and ground state.", "The crystal lies 23 meV per atom above another structure of this formula, one built by analogy with a form of K₃LiP₂O₇, in space group C2."]}, "run_times": {"this_property": ["r²SCAN single point with electric field gradients (26 atoms, 147 k-points): 18 s on 4 vCPUs (AMD EPYC)."]}}